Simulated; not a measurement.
{"formula": "Y2CrN4", "space_group": "P2_1/m", "property": "band gap", "method": {"name": "HSE06, without phonons or spin–orbit coupling, but for the values that name the coupling", "program": "dft", "known_error": "In our tests on eight compounds of Cr, Fe, Co or Ni without moments, HSE06's gap was always wider than the measured one, by 0.5 to 2.3 eV, about as much as it lay above plain r²SCAN's."}, "notes": ["HSE06's band edges were sought on its k-mesh, at points where the ground state's bands lie at or near their edges, and where its own levels pointed to a narrower gap. So a place that symmetry doesn't fix is usually taken from those bands, and is only rough.", "Coordinates of k are in the reciprocal axes of the conventional cell."], "values": {"band_gap_eV": 2.21, "gap_type": "indirect", "valence_top_at": "near k = (0.52, 0, −0.19)", "conduction_bottom_at": "Γ", "least_direct_gap_eV": 2.31, "least_direct_gap_at": "near k = (0.15, 0, −0.02)", "band_gap_with_spin_orbit_eV": 2.21}, "structure": {"cell": {"a": 5.474, "b": 5.429, "c": 6.606, "beta": 108.14}, "sites": [["Y", "2e", 0.2003, 0.25, 0.0369], ["Y", "2e", 0.273, 0.25, 0.5641], ["Cr", "2e", 0.7557, 0.25, 0.1989], ["N", "2e", 0.5513, 0.25, 0.3521], ["N", "2e", 0.586, 0.25, 0.936], ["N", "4f", 0.0323, 0.5055, 0.7427]], "relaxed_in": "r²SCAN", "starting_structure": "a calculated one from the Alexandria database"}, "ground_state": {"method": "r²SCAN", "program": "dft", "energy_above_hull_meV_per_atom": 75, "band_gap_eV": 1.45, "magnetic_order": "none"}, "notes_on_the_results": {"notes": ["Spin–orbit coupling doesn't change the gap in r²SCAN on this structure, and so is taken not to change HSE06's."]}, "run_times": {"this_property": ["HSE06 single point with band energies (14 atoms, 90 k-points, bands at 6 k-points): 39 s on 16 vCPUs (AMD EPYC).", "r²SCAN+SOC single point with band energies (14 atoms, 60 k-points, with a search for the band edges over many further k-points): 28 s on 16 vCPUs (Intel Xeon).", "Together these used 18 vCPU-minutes.", "Of these, the runs added for a study of the band edges with spin–orbit coupling (methods run: r²SCAN+SOC) used 7.5 vCPU-minutes.", "A calculation may also rest on runs that weren't added for it."]}}